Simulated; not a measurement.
{"formula": "BaSb2", "space_group": "P2_1/m", "property": "relaxed structure and formation energy", "method": {"name": "r²SCAN+rVV10", "program": "dft", "known_error": "On compounds with a large volume per atom in our tests, it missed measured formation enthalpies by 0.06 eV per atom and volumes by 1.7% on average. Its competing phases and elements may have used one too. Put on one zero, their energies agreed within 0.13 meV per atom in nine of ten, but about one magnetic run in fifty ended in another state."}, "notes": ["DFT took every step of the relaxation. No distortion of lower symmetry was looked for, except any that an order of spins or orbitals brings, so the crystal may be unstable against one.", "The values with spin–orbit coupling rest on a further run, with no atom moved. All the others leave it out.", "The hull is built from a list of measured and predicted phases of these elements, in the same method. Most of those were relaxed by a learned potential and then loosely by DFT, which in a few left the potential's cell as it was.", "A label such as Ba1 counts that element's sites, in the structure's order.", "The formation energy is relative to bcc Ba and rhombohedral Sb."], "caution": "Some of these results are doubtful; see the notes after them.", "structure": {"cell": {"a": 11.649, "b": 4.386, "c": 12.634, "beta": 100.28}, "sites": [["Ba", "2e", 0.0537, 0.25, 0.2675], ["Ba", "2e", 0.3838, 0.25, 0.5978], ["Ba", "2e", 0.7178, 0.25, 0.9358], ["Sb", "2e", 0.0532, 0.25, 0.9497], ["Sb", "2e", 0.071, 0.25, 0.5501], ["Sb", "2e", 0.4033, 0.25, 0.8796], ["Sb", "2e", 0.3911, 0.25, 0.2799], ["Sb", "2e", 0.7165, 0.25, 0.6207], ["Sb", "2e", 0.7398, 0.25, 0.219]], "relaxed_in": "r²SCAN+rVV10", "before_relaxation": {"source": "a measured one from the Crystallography Open Database", "space_group": "P2_1/m", "cell": {"a": 11.68, "b": 4.381, "c": 12.571, "beta": 100.53}, "sites": [["Ba", "2e", 0.0578, 0.25, 0.2667], ["Ba", "2e", 0.3784, 0.25, 0.5899], ["Ba", "2e", 0.714, 0.25, 0.9401], ["Sb", "2e", 0.0562, 0.25, 0.9495], ["Sb", "2e", 0.0696, 0.25, 0.5525], ["Sb", "2e", 0.4004, 0.25, 0.8722], ["Sb", "2e", 0.4038, 0.25, 0.2727], ["Sb", "2e", 0.709, 0.25, 0.6318], ["Sb", "2e", 0.745, 0.25, 0.227]]}}, "values": {"formation_energy_eV_per_atom": -0.904, "energy_above_hull_meV_per_atom": 0, "cohesive_energy_eV_per_atom": 3.51, "band_gap_eV": 0.0, "states_at_fermi_level_per_eV_per_atom": 0.08, "unenhanced_sommerfeld_coefficient_mJ_per_K2_per_mol_of_atoms": 0.19, "density_g_per_cm3": 5.97, "volume_Å3_per_atom": 35.28, "magnetic_order": "none", "formation_energy_with_spin_orbit_eV_per_atom": -0.907, "band_gap_with_spin_orbit_eV": 0.0, "states_at_fermi_level_with_spin_orbit_per_eV_per_atom": 0.08, "dimensions_of_bonding": 3, "is_polar": false, "nearest_neighbours_Å": {"Sb–Sb": 2.9, "Ba–Sb": 3.53}, "neighbours": {"Ba1, Ba2 and Ba3": "10 Sb at 3.53 to 4.03 Å", "Sb1, Sb4 and Sb5": "2 Sb at 2.92 Å (97° apart) and 6 Ba at 3.55 to 4.03 Å", "Sb2, Sb3 and Sb6": "2 Sb at 2.90 Å (98° apart) and 4 Ba at 3.53 to 3.67 Å"}, "lowest_mixture_of_other_formulas": [{"formula": "Ba2Sb3", "space_group": "P2_1/c", "share_of_atoms": 0.556, "formation_energy_eV_per_atom": -1.057, "structure_is_from": "the Materials Project"}, {"formula": "BaSb3", "space_group": "C2/m", "share_of_atoms": 0.444, "formation_energy_eV_per_atom": -0.695, "structure_is_from": "the Materials Project"}], "energy_above_that_mixture_meV_per_atom": -8}, "measured": ["Measured at an unlisted temperature: a = 11.680 Å, b = 4.381 Å, c = 12.571 Å and β = 100.53° (Zeitschrift für Naturforschung B 59, 7, 2004; COD 7222744). The relaxed volume is 0.4% larger. In the measured cell, the relaxed fractional coordinates put every atom within 0.19 Å of its measured place.", "Measured: volume 35.13 Å³/atom (diffraction)."], "notes_on_the_results": {"notes": ["The states at the Fermi level are averaged over about 0.1 eV. Its bands overlap so little that this average may be what gives it most of them, so they and the Sommerfeld coefficient are only rough.", "Learned potentials relaxed some other structures of this formula and put them higher, and DFT didn't calculate them, so one may still be lower.", "No moments survive from a start with parallel spins.", "It has no gap, as the valence and conduction bands overlap, by at least 0.15 eV.", "With spin–orbit coupling it has no gap, as the valence and conduction bands overlap by at least 0.11 eV. Without it there is none, as they overlap by at least 0.15 eV. The two overlaps come from different k-points, so a change in them needn't all be the coupling's.", "Its bands, in r²SCAN+rVV10, touch or overlap only slightly, and that functional can close a real gap."]}, "run_times": {"relaxation_and_ground_state": ["r²SCAN+rVV10 single point, 6 runs (18 atoms): from 8 s (48 k-points, light settings) to 18 s (48 k-points, spin-polarised, light settings) on 16 vCPUs (AMD EPYC), summing to 77 s.", "r²SCAN+rVV10 relaxation, 6 runs (18 atoms): from 17 s (24 k-points, 6 steps) to 80 s (72 k-points, 11 steps) on 16 vCPUs (AMD EPYC), summing to 4.7 min.", "r²SCAN+rVV10 single point with band energies, 3 runs (18 atoms, 84 k-points): from 17 s (bands at 33 k-points) to 44 s (bands at 135 k-points) on 16 vCPUs (AMD EPYC), summing to 83 s.", "r²SCAN+rVV10 single point with density of states (18 atoms, 36 k-points, 288-point k-mesh for the density of states): 40 s on 16 vCPUs (AMD EPYC).", "r²SCAN+rVV10+SOC single point with density of states (18 atoms, 36 k-points, 288-point k-mesh for the density of states): 17 min on 16 vCPUs (AMD EPYC).", "r²SCAN+rVV10+SOC single point with band energies (18 atoms, 36 k-points, bands at 15 k-points): 41 s on 16 vCPUs (AMD EPYC).", "Together these used 6.9 vCPU-hours."]}}